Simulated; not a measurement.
{"fragment": "Ta(CH3)2Cl2", "formula": "TaC2H6Cl2", "face": "Al₃Ta(110)", "about": "Part of a network of reactions for the thermal atomic layer deposition of Al3Ta on itself. The slab was cut from the crystal at rev-vdW-DF2's lattice (a = 3.846, c = 8.550 Å), and is 8.1 Å thick, with its lowest 57% of atoms held and Al outermost. In rev-vdW-DF2 it had the lowest surface energy of 23 endings of 9 low-index faces that aren't polar, each in its smallest cell, at chemical potentials midway between those of the film's equilibria with its two neighbouring solids. In rev-vdW-DF2's tests of this slab with Cl, CO and an adatom, a finer k-mesh than the energies' moved an energy of adsorption by up to 0.01 eV (0.7%), a wider cell (where the site was the same) by 0.01 eV (0.6%), and more held layers by 0.04 eV (2.3%), where the percentages are of those energies' mean size.", "method": "Plane-wave PAW DFT. rev-vdW-DF2 made the structures and vibrations, from starts that learned potentials proposed, and r²SCAN+rVV10, optB88-vdW and RPBE are single points on those structures. optB88-vdW is close kin to rev-vdW-DF2, so their agreement shows little, and RPBE has no dispersion, so it binds large fragments too weakly. A star marks what is adsorbed. Each fragment is alone in its cell on a clean face, where a film that grows is crowded and rough. Energies are electronic, with no zero-point energy unless they say so. The slab is Al66Ta18, with its lowest 48 atoms held, in a cell of 1.40 nm² by 25 Å, with a dipole correction. Its k-mesh is 2×2 shifted for structures and 3×3 for energies, which are extrapolated from a Gaussian smearing of 0.2 eV. Each energy had a search for lower electronic states. rev-vdW-DF2's also tested for a magnet, and the other methods have spin only where it found one. Free molecules and solids were relaxed in rev-vdW-DF2 too, in cells and meshes of their own, and each method has one cutoff for them and the slab. Atoms count as bonded within 1.22 times the sum of their covalent radii plus 0.1 Å, and hollows of different stacking aren't told apart. Wavenumbers are with the slab held still, so by the reduced mass the stretch of a bond to one of its atoms is too low, by up to about half where that atom is much the lighter.", "search": "The learned potential PET-MAD relaxed 112 starts, which were made by docking it at random sites. It then tried 96 changes to the lowest. Another learned potential relaxed 144 more starts. DFT relaxed 3 of the proposed structures.", "known_errors": ["Against 9 binding energies of H, O and small molecules on Ru, Rh and Ir, derived from measurements, the mean absolute error was 0.33 eV (29% of the mean size) in rev-vdW-DF2, 0.49 (43%) in r²SCAN+rVV10, 0.33 (29%) in optB88-vdW and 0.29 (25%) in RPBE. In rev-vdW-DF2, all of them were too strong. RPBE's error is mostly that of NH₃ and two alkanes, which it binds too weakly or not at all. In rev-vdW-DF2, 7 differences between them of over 0.2 eV (0.61 on average) were 25% off, and 100% had the right sign. So rev-vdW-DF2 missed our pass mark (0.2 eV and 25%, with differences under 50% off and 85% right in sign). Trends between faces are barely tested. No measured case had a halogen, a precursor or a large ligand, or was on Mo or a compound.", "In all 26 whole reactions that were checked against tabulated enthalpies (of metal halides, carbonyls and RuO₄), all four methods put the way from the gaseous precursor to the film too far uphill, by a mean 1.6 to 1.9 eV a molecule (47% to 57% of the mean size). Their spread doesn't show this error, and how it's shared among the steps is unknown.", "A random 75 early fragments were searched again, about three times as hard and from another seed. In rev-vdW-DF2 that found a state over 0.1 eV lower (3% of a mean formation energy) in 6 of them, by at most 0.8 eV. The larger ones among them had had about 50 to 65 starts on PET-MAD, where later ones have 112."], "formation_energy_eV": {"reaction": "Ta(solid) + 2 CH4(g) + 2 HCl(g) → Ta(CH3)2Cl2* + 2 H2(g)", "rev-vdW-DF2": -1.9, "r²SCAN+rVV10": -2.06, "optB88-vdW": -2.08, "RPBE": -0.5, "range": "1.58 eV, 97% of their mean size (0.18 eV without RPBE)", "signs": "agree"}, "in_rev-vdW-DF2": {"bonded": "Ta to 4 Al and 1 Ta; C to 1 Al (×2); Cl to 1 Al (×2)", "bonds_to_the_slab_Å": {"Ta1–Ta(s)": [2.68], "Ta1–Al(s)": [2.75, 2.75, 3.06, 3.06], "C2–Al(s)": [2.24], "C6–Al(s)": [2.24], "Cl10–Al(s)": [2.41], "Cl11–Al(s)": [2.41]}, "own_bonds_Å": {"Ta1–C2": 2.33, "Ta1–C6": 2.32, "Ta1–Cl10": 2.52, "Ta1–Cl11": 2.52}, "bader_charge_e": -1.87, "bader_charges_e": {"Ta1": 0.92, "C2": -0.67, "C6": -0.67, "Cl10": -0.75, "Cl11": -0.75}, "work_function_eV": {"clean": 4.01, "with_it": 3.93}, "d_band_centre_of_the_bonded_atoms_when_clean_eV": 0.47, "largest_move_of_a_slab_atom_Å": 0.14, "wavenumbers_cm-1": "51 72 80 116 134 135 167 173 198 240 251 256 260 269 300 380 405 519 564 687 690 1203 1222 1343 1353 1385 1397 2823 2838 2906 2907 2980 2982", "poses_and_their_eV_above_it_on_the_structures_mesh": [["Ta to 4 Al and 1 Ta; C to 1 Al (×2); Cl to 1 Al (×2)", 0.0], ["Ta to 5 Al and 1 Ta; C to 1 Al (×2)", 0.47]], "structure_Å": "Ta1 0.00 0.00 1.45; C2 -1.63 1.44 2.29; H3 -1.74 2.54 2.32; H4 -2.62 0.99 2.43; H5 -1.06 1.22 3.22; C6 1.63 1.43 2.29; H7 2.63 0.98 2.42; H8 1.74 2.53 2.33; H9 1.07 1.21 3.22; Cl10 -1.65 -1.66 2.38; Cl11 1.66 -1.66 2.38; Ta(s) 0.00 -0.21 -1.22; Al(s) 1.39 -2.37 0.09; Al(s) -1.38 1.97 0.13; Al(s) -1.39 -2.37 0.09; Al(s) 1.38 1.97 0.13"}, "run_times": ["a search for a fragment's poses with the learned potential PET-MAD (95 atoms): 717 s on 16 vCPUs (AMD EPYC).", "relaxations with a learned potential, and not DFT (95 atoms): 20 s on one shared H100.", "rev-vdW-DF2 relaxation of a slab, 4 runs (84 to 95 atoms): 35 to 544 s each on 16 vCPUs (AMD EPYC, Intel Xeon).", "rev-vdW-DF2 single point on a slab, with a search for lower electronic states, 3 runs (84 to 95 atoms): 18 to 425 s each on 16 vCPUs (AMD EPYC, Intel Xeon).", "r²SCAN+rVV10 single point on a slab, with a search for lower electronic states, 2 runs (84 to 95 atoms): 126 to 163 s each on 16 vCPUs (AMD EPYC).", "optB88-vdW single point on a slab, with a search for lower electronic states, 2 runs (84 to 95 atoms): 29 to 99 s each on 16 vCPUs (AMD EPYC, Intel Xeon).", "RPBE single point on a slab, with a search for lower electronic states, 2 runs (84 to 95 atoms): 28 to 102 s each on 16 vCPUs (AMD EPYC, Intel Xeon).", "rev-vdW-DF2 force constants of an adsorbate by finite differences in the DFT code, 2 runs (95 atoms): 1,363 to 1,692 s each on 16 vCPUs (Intel Xeon)."]}